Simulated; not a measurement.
{"formula": "UO2Cl2", "space_group": "Pnma", "property": "point defect", "of": {"defect": "O on Cl's site"}, "method": {"name": "r²SCAN supercell at one k-point, searched from several starting structures in PBEsol, corrected for its size, and set against HSE06's band edges", "program": "VASP 6.6.1, with our DFT code for the band edges and the permittivity, and pydefect 0.10.1 for the correction"}, "notes": ["Charges from +3 to −1 were calculated, in a supercell of 60 atoms whose images lie 10.3 Å apart. There, at one mean-value k-point, away from Γ, VASP relaxed 16 defect structures with PBEsol, and then, with r²SCAN, the best at each charge that the defect held. A relaxation stops, often at its first step in the second functional, once it is predicted to gain under 4 meV more in the first or 8 meV in the second, and that gain is counted. One that runs out of steps may have up to 50 meV left. The size correction (after Kumagai and Oba) uses a static permittivity of 5.3 to 14.3 by axis.", "The band edges are HSE06's, by our DFT code, 3.4 eV apart. Aligned by the mean electrostatic potential, HSE06's valence-band top lies 0.46 eV below r²SCAN's, and its conduction-band bottom 0.84 eV above r²SCAN's, whose gap is 2.14 eV with the supercell's settings. These values leave out spin–orbit coupling, which narrows the ground state's gap by 0.34 eV. Unless it is said below, a deep level stays put while those edges move, so its depth changes by that edge's shift.", "Only the nearest neighbours are listed, so longer bonds may be left out.", "The remaining notes are on the crystal's structure and ground state.", "Where empty 5f levels set the gap, that in r²SCAN can be far narrower than a hybrid functional's, and we haven't tested it against measurement.", "With spin–orbit coupling a gap in r²SCAN is usually too narrow, so it needn't be nearer the real one than the gap without."], "caution": "Some of these results are doubtful; see the notes after them.", "values": {"stable_charges": null, "transition_levels": null, "formation_energy_with_fermi_level_at_valence_band_top_eV": null, "formation_energy_with_fermi_level_in_mid_gap_eV": null}, "structure": {"cell": {"a": 5.792, "b": 8.471, "c": 8.79}, "sites": [["U", "4c", 0.0665, 0.25, 0.0699], ["O", "4c", 0.2999, 0.25, 0.9449], ["O", "4c", 0.3334, 0.25, 0.2908], ["Cl", "8d", 0.1824, 0.558, 0.1256]], "relaxed_in": "r²SCAN", "starting_structure": "a measured one from the Crystallography Open Database"}, "ground_state": {"method": "r²SCAN", "program": "our DFT code", "energy_above_hull_meV_per_atom": 0, "magnetic_order": "none"}, "notes_on_the_results": {"notes": ["The defect's levels aren't settled, since at a charge of +3 the whole cell rearranged. Started from the same rearrangement, the perfect supercell gains nothing that matters in PBEsol, so the rearrangement is the defect's own, and reaches too far for this cell.", "The study goes on without counting those runs of the defect, so none of the numbers below is settled. As the Fermi level rises through the gap, the defect's charge goes from +2 to +1, then −1. (+2/+1) lies 0.29 eV above the valence-band top and 3.14 eV below the conduction-band bottom. (+1/−1) lies 1.37 eV above the valence-band top and 2.06 eV below the conduction-band bottom. It takes more than one electron at once (negative U), and there the charge 0 lies 0.32 eV higher. A missing state could only deepen the acceptor level.", "At a charge of −1, it has 2 U at 2.11 to 2.14 Å, 3 O at 2.76 to 3.25 Å and 2 Cl at 2.79 to 3.44 Å, where Cl had 2 U at 2.74 to 2.77 Å, 4 O at 3.11 to 3.29 Å and 2 Cl at 3.21 to 3.25 Å (of which 1 O is now 3.76 Å away), and lies 0.7 Å off the site. At a charge of +1, it has 1 Cl at 1.71 Å, 2 U at 2.40 Å and 2 O at 2.88 to 2.91 Å, where Cl had 2 U at 2.74 to 2.77 Å, 4 O at 3.11 to 3.29 Å and 2 Cl at 3.21 to 3.25 Å (of which 2 O are now 3.78 to 4.58 Å away and 1 Cl is now 3.98 Å away), and lies 1.7 Å off the site. At a charge of +2, with one unpaired electron and 94% of the atoms' spin on two Cl, it has 1 Cl at 1.68 Å, 2 U at 2.41 Å and 2 O at 2.91 Å, where Cl had 2 U at 2.74 to 2.77 Å, 4 O at 3.11 to 3.29 Å and 2 Cl at 3.21 to 3.25 Å (of which 2 O are now 3.78 to 4.56 Å away and 1 Cl is now 3.96 Å away), and lies 1.6 Å off the site.", "Formation energy, not settled: 1.42 eV with the Fermi level in mid-gap (0.10 eV at the valence-band top and −0.30 eV at the conduction-band bottom), with chemical potentials, counted from the elements at 0 K, of −1.55 eV for O and −0.77 eV for Cl, in equilibrium with solid U₁₃O₃₄ from the Materials Project and solid UO₂Cl (structure by analogy). By these energies the crystal can't form from Cl₂ and O₂ at 1000 K and 1 bar (−1.20 eV for Cl and −1.10 eV for O), so the growth that needs the least of those gases is taken, whether or not it is the best. Under the conditions that favour it least, it costs 0.07 eV more. Where the energy is below zero, the defect would form until it had moved the Fermi level.", "At a charge of 0 the defect can capture an electron from the conduction-band bottom, which frees 2.39 eV. Its luminescence isn't settled, since with the atoms held the charge of −1 didn't stay on the defect, so these numbers are only for information. The atoms then move, by 8.9 amu^½ Å in mass-weighted distance, and give 1.26 eV to phonons, so the emission peaks at 1.13 eV. Of that relaxation, 0.16 eV is the correction for the cell's size, mostly for the ions' polarisation beyond it. The motion and its forces are only those within the cell. By the forces that set off that motion, the phonons' mean energy is 28 meV, and so the Huang–Rhys factor is 45. That makes the band 0.44 eV wide at half its height in the cold, and 0.63 eV at 300 K. The two states' parabolas cross 0.25 eV up, which is the classical barrier to capture without light. Any error in HSE06's gap passes into these energies. This capture is at the level (0/−1), 1.05 eV above the valence-band top and 2.39 eV below the conduction-band bottom. That isn't among the levels above, since the state at a charge of 0 misses being stable by 0.32 eV where it comes nearest. In that state, with one unpaired electron and 94% of the atoms' spin on two Cl, it has 2 U at 2.06 to 2.14 Å, 2 O at 2.76 to 2.84 Å and 2 Cl at 2.83 to 3.24 Å, where Cl had 2 U at 2.74 to 2.77 Å, 4 O at 3.11 to 3.29 Å and 2 Cl at 3.21 to 3.25 Å (of which 2 O are now 3.35 to 3.60 Å away), and lies 0.6 Å off the site.", "At a charge of +3 at least one starting structure didn't settle, or rearranged the whole cell, and is left out. Much of the conduction-band bottom lies on U, whose 5f levels r²SCAN misplaces, so the defect's levels are less sure than usual. That near the valence-band top, and at so high a charge, (+2/+1) may not lie in the gap at all, given the error of the correction for the cell's size.", "These further numbers aren't settled. Another state at a charge of +3 isn't counted, since the whole cell rearranged. If it is counted, then by r²SCAN's own states, at +3, +2, +1, 0 and −1, (+3/+1) lies 0.34 eV above the valence-band top."], "on_the_method": {"known_error": "This sort of defect wasn't checked systematically, but donors' levels deeper than 0.1 eV were 0.4 eV from measured ones on average, and anion vacancies' 0.6 eV; formation energies were 0.5 eV off for Schottky and Frenkel pairs, nearly all in halides, and a like calculation of neutral oxygen vacancies was 0.8 eV off."}}, "run_times": {"this_property": ["Our DFT code, r²SCAN single point (20 atoms, 24 k-points): 41 s on 4 vCPUs (AMD EPYC).", "Our DFT code, HSE06 single point with band energies (20 atoms, 36 k-points, bands at 3 k-points): 5.5 min on 16 vCPUs (Intel Xeon).", "Our DFT code, r²SCAN single point with band energies (20 atoms, 54 k-points, bands at 4 k-points): 10 s on 4 vCPUs (AMD EPYC).", "Our DFT code, r²SCAN DFPT Γ-point phonons, permittivity and Born charges with their ground state (20 atoms, 54 k-points, 96-point k-mesh for the field's response in a reduced basis): 18 min on 16 vCPUs (Intel Xeon).", "pydefect, finite-size charge corrections, 20 runs: 2 to 3 s each on 4 vCPUs, summing to 46 s.", "Its runs, timed or not, include those on the perfect crystal, and any on an element, but not those behind its hull of competing phases."]}}